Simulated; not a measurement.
{"formula": "WMoS4", "space_group": "P-6m2", "property": "surface energy and band edges", "of": {"face": "(0 0 0 1)", "terminations": ["S, with Mo at 1.56 Å beneath it as cut", "S, with W at 1.56 Å beneath it as cut"]}, "method": {"name": "r²SCAN+rVV10 on a slab, with HSE06 for the band edges that are marked so", "program": "dft", "known_error": "In our tests on ten faces, ionisation energies were on average 0.4 eV off in HSE06 and 0.8 in r²SCAN, and up to 1.1 and 1.7 too low (MgO), and seven faces' affinities 0.3 and 0.4 eV off on average, and up to 0.9 and 1.2; the surface energy is untested."}, "notes": ["Layers, chains or molecules can stay where they began, with forces under the limit, so the outer atoms' moves are unsure.", "The cut breaks no bond between nearest neighbours.", "The slab's two sides differ, so its energy and stress are their means, and any pair of numbers is in the order of the terminations.", "The slab is bare and stoichiometric. A learned potential (PET-OMat) chose its cut, and r²SCAN+rVV10 relaxed it from the crystal's own positions, with its middle held. A reconstruction may have been missed.", "The values leave out spin–orbit coupling."], "caution": "The crystal's structure or ground state is in some doubt; see the notes after the results.", "values": {"mean_surface_energy_J_per_m2": 0.2, "cleavage_energy_meV_per_A2": 24.6, "ionisation_energy_eV": [5.39, 5.36], "electron_affinity_eV": [4.4, 4.37], "ionisation_energy_hse06_eV": [5.58, 5.56], "electron_affinity_hse06_eV": [4.22, 4.2], "mean_tensile_surface_stress_averaged_over_directions_N_per_m": 0.0, "outer_atoms_move_out_from_slab_middle_A": [{"S": 0.0}, {"S": 0.0}]}, "structure": {"cell": {"a": 3.171, "c": 12.464}, "sites": [["W", "1a", 0, 0, 0], ["Mo", "1d", "1/3", "2/3", 0.5], ["S", "2g", 0, 0, 0.3751], ["S", "2h", "1/3", "2/3", 0.1253]], "relaxed_in": "r²SCAN+rVV10", "starting_structure": "a calculated one from the Alexandria database", "slab": {"atoms": 12, "thickness_A": 24.9, "surface_cell": {"a": 3.17, "b": 3.17, "gamma": 120.0}}}, "ground_state": {"method": "r²SCAN+rVV10", "program": "dft", "energy_above_hull_meV_per_atom": 0, "magnetic_order": "none"}, "notes_on_the_results": {"notes": ["The remaining notes are on the crystal's structure and ground state.", "The crystal's relaxation began in space group P3m1 with 6 atoms in the primitive cell, and ended within 0.03 Å of the higher symmetry of space group P-6m2.", "At its size, the gap in r²SCAN+rVV10 is typically 20 to 40% too narrow, by our tests, and can be under half the real one."]}, "run_times": {"this_property": ["The learned potential PET-OMat, first guess at the structure, which DFT may not use (6 atoms): 8 s on 4 vCPUs (Intel Xeon).", "The learned potential PET-OMat, screening and relaxations of candidate slabs (at most 128 atoms, 14 faces): 2.6 min on 16 vCPUs (Intel Xeon).", "r²SCAN+rVV10 single point, 5 runs: from 5 s (6 atoms, 81 k-points, cell with vacuum) to 13 s (12 atoms, 81 k-points, cell with vacuum) on 4 vCPUs (AMD EPYC), summing to 42 s.", "r²SCAN+rVV10 relaxation in a fixed cell (6 atoms, 49 k-points, cell with vacuum, 2 steps): 6 s on 4 vCPUs (AMD EPYC).", "r²SCAN+rVV10 relaxation in a fixed cell (12 atoms, 49 k-points, cell with vacuum, 2 steps): 7 s on 16 vCPUs (AMD EPYC).", "r²SCAN+rVV10 single point with band energies, 2 runs: 8 s (6 atoms, 225 k-points, bands at 1 k-point) and 17 s (12 atoms, 81 k-points, bands at 19 k-points, cell with vacuum) on 4 vCPUs (AMD EPYC).", "HSE06 single point with band energies (6 atoms, 225 k-points, bands at 1 k-point): 22 s on 16 vCPUs (AMD EPYC).", "HSE06 single point, 2 runs (6 atoms): 13 s (36 k-points, cell with vacuum) and 26 s (225 k-points) on 16 vCPUs (AMD EPYC).", "Together these used 66 vCPU-minutes."]}}